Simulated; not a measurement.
{"formula": "LaRu2Si2N", "space_group": "I4/mmm", "property": "plasma frequency and Fermi velocity", "method": {"name": "r²SCAN", "program": "The DFT code and BoltzTraP2 26.3.1", "known_error": "In our tests on 28 metals, its plasma frequencies missed the measured ones by 13% in the median and were mostly too high, most of all in the magnets Fe and FeSn, at 1.7 and 2.6 times the measured."}, "notes": ["BoltzTraP2 interpolated the bands from 525 irreducible k-points. The sums over the Fermi surface are at 300 K, without spin–orbit coupling. The plasma frequency is Drude's, unscreened. All electrons are taken to have one mean free path λ, which isn't calculated. Correlations that make electrons heavier are left out."], "values": {"plasma_frequency_eV": 2.73, "rms_fermi_velocity_1e5_m_per_s": 4.54, "resistivity_times_mean_free_path_1e-16_ohm_m2": 33.0, "lowest_plasma_frequency_eV": 2.7, "highest_plasma_frequency_eV": 2.77, "resistivity_times_mean_free_path_along_best_axis_1e-16_ohm_m2": 30.6, "resistivity_times_mean_free_path_along_worst_axis_1e-16_ohm_m2": 39.4}, "structure": {"cell": {"a": 4.103, "c": 11.423}, "sites": [["La", "2a", 0, 0, 0], ["Ru", "4d", 0, 0.5, 0.25], ["Si", "4e", 0, 0, 0.3481], ["N", "2b", 0, 0, 0.5]], "relaxed_in": "r²SCAN", "starting_structure": "a calculated one, made by putting other elements into a structure from the Materials Project or the Crystallography Open Database and relaxing it with the learned potential PET-OMat"}, "ground_state": {"method": "r²SCAN", "program": "dft", "energy_above_hull_meV_per_atom": 5, "magnetic_order": "none"}, "notes_on_the_results": {"notes": ["The plasma frequency is 2.70 eV in the ab plane and 2.77 along c, with a root mean square of 2.73. On their own k-mesh, these sums have 0.22 states per eV and atom at the Fermi level.", "The resistivity times λ is 30.6 × 10⁻¹⁶ Ω m² in the ab plane and 39.4 along c, with a harmonic mean of 33.0."]}, "run_times": {"this_property": ["r²SCAN single point with band energies, 4 runs (6 atoms, 512 k-points): from 9 s (bands at 87 k-points) to 23 s (bands at 320 k-points) on 4 vCPUs (AMD EPYC), summing to 66 s.", "r²SCAN single point with band energies (6 atoms, 512 k-points, bands at 525 k-points): 9 s on 16 vCPUs (AMD EPYC).", "BoltzTraP2, band interpolation and Boltzmann transport, 3 runs (6 atoms, 5 bands): from 7 s (87 irreducible k-points) to 9 s (525 irreducible k-points) on 4 vCPUs (AMD EPYC), summing to 23 s.", "Together these used 8.3 vCPU-minutes."]}}